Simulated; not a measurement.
{"formula": "ZnInGaO4", "space_group": "Cmcm", "property": "point defect", "of": {"defect": "Li on Zn's site"}, "method": {"name": "DD-RSH-CAM supercell at one k-point, with the atoms held where r²SCAN left them after a search in PBEsol, and corrected for its size", "program": "VASP 6.6.1, with our DFT code for the band gap and the permittivities, and pydefect 0.10.1 for the correction", "known_error": "Four deep acceptors' levels were 0.4 to 1.2 eV deeper than measured."}, "notes": ["Charges from +1 to −1 were calculated, in a supercell of 84 atoms whose images lie 9.8 Å apart. There, at one mean-value k-point, away from Γ, VASP relaxed seven defect structures with PBEsol, and then, with r²SCAN, the best at each charge that the defect held. A relaxation stops, often at its first step in the second functional, once it is predicted to gain under 4 meV more in the first or 8 meV in the second, and that gain is counted. One that runs out of steps may have up to 50 meV left. The size correction (after Kumagai and Oba) uses a static permittivity of 9 to 23 by axis.", "VASP then ran DD-RSH-CAM on four of the defect's structures and on the perfect cell, with the atoms held. Those are the states that were stable in r²SCAN or might become so, and the hybrid hasn't tested any other charge. The valence-band top is the perfect cell's highest level, moved by r²SCAN's step from its k-point to the true top, and the gap of 4.1 eV is DD-RSH-CAM's by our DFT code. DD-RSH-CAM's share of exact exchange falls from 100% at short range to 24% at long range, which is the inverse of the crystal's electronic permittivity, and is half way between at 0.3 Å.", "Each charge's spin was chosen in PBEsol, at a k-point that splits degenerate levels, so a higher one may be the true one. Only the nearest neighbours are listed, so longer bonds may be left out.", "In our tests on nine oxides of Zn, Cd or main-group metals, DD-RSH-CAM's gap was always wider than the measured one, by 0.7 eV on average. So this gap may be too wide, and levels may lie nearer one edge or both than is given.", "The remaining notes are on the crystal's structure and ground state.", "The gap of an oxide of Zn, Cd, In or tetravalent Sn in r²SCAN is often half the real one."], "caution": "Some of these results are doubtful; see the notes after them.", "values": {"host_band_gap_eV": 4.08, "stable_charges": null, "transition_levels": [{"charges": "+1/0", "above_valence_band_eV": null, "below_conduction_band_eV": null}, {"charges": "0/-1", "above_valence_band_eV": 2.14, "below_conduction_band_eV": 1.93}]}, "structure": {"cell": {"a": 5.797, "b": 8.96, "c": 6.419}, "sites": [["Zn", "4c", 0, 0.3383, 0.25], ["In", "4a", 0, 0, 0], ["Ga", "4c", 0, 0.6536, 0.25], ["O", "8f", 0, 0.2367, 0.5119], ["O", "8g", 0.2389, 0.5086, 0.25]], "relaxed_in": "r²SCAN", "starting_structure": "a calculated one from the Alexandria database"}, "ground_state": {"method": "r²SCAN", "program": "our DFT code", "energy_above_hull_meV_per_atom": 62, "magnetic_order": "none"}, "notes_on_the_results": {"notes": ["The study in r²SCAN has these doubts. At a charge of +1, but for the move of the valence-band top to HSE06's, holes are bound hardly more deeply than in the perfect crystal, if at all, and may lie on the host. So that charge isn't counted. By this method a hole also traps itself in the perfect crystal, by 0.54 eV, so no more than the rest of its depth binds it to the defect. Whether a charge more positive than 0 is stable isn't known, since that turns on an energy that this method can't give. The hybrid ran only on its structures, so a level beside a charge of +1 isn't settled here either.", "As the Fermi level rises through the gap, the defect's charge seems to go from +1 to 0, then −1. (+1/0) isn't settled, and came out 1.57 eV above the valence-band top and 2.50 eV below the conduction-band bottom. (0/−1) lies 2.14 eV above the valence-band top and 1.93 eV below the conduction-band bottom.", "Counting from the valence-band top, the study from r²SCAN's energies, in HSE06's gap of 2.7 eV, has (+1/0) unsettled at 0.68 eV; (0/−1) at 1.19 eV. That puts (0/−1) 1.55 eV below HSE06's conduction-band bottom. That study's energy at a charge of 0 isn't plain r²SCAN's, whose self-interaction tends to spread a carrier. The trapped hole's energy is taken from its orbital, as calculated in the same structure without that carrier. Not all of that study's levels are settled.", "At a charge of −1, it has 4 O at 1.89 to 2.05 Å, where Zn had 4 O at 1.91 to 2.06 Å. At a charge of 0, with one unpaired electron and 78% of the atoms' spin on one O, it has 4 O at 1.88 to 2.04 Å, where Zn had 4 O at 1.91 to 2.06 Å. At a charge of +1, with two unpaired electrons and 76% of the atoms' spin on two O, it has 4 O at 1.93 to 2.03 Å, where Zn had 4 O at 1.91 to 2.06 Å.", "At a charge of +1, DD-RSH-CAM leaves a force of 1.6 eV/Å, net of any in the perfect cell, on an atom, so that state might gain up to some tenths of an eV by relaxing. With self-interaction taken out, the study in r²SCAN traps a hole 1.19 eV from the valence-band top, at a charge of 0. Methods can differ by half an eV or more on such a carrier, even on one structure.", "The remaining notes are on the crystal's structure and ground state.", "Another structure of this formula, one from the Materials Project in space group R3m, lies 40 meV per atom below the crystal."]}, "run_times": {"this_property": ["Our DFT code, r²SCAN DFPT permittivity and Born charges with their ground state (14 atoms, 96 k-points, further k-points of its own for the field's response): 48 s on 16 vCPUs (AMD EPYC).", "Our DFT code, RPA@r²SCAN dielectric matrix at one q-point with its ground state (14 atoms, 4 k-points, 696 empty bands, 150 eV screening cutoff): 20 s on 16 vCPUs (AMD EPYC).", "Our DFT code, DD-RSH-CAM single point (14 atoms, 64 k-points): 34 s on 16 vCPUs (AMD EPYC).", "Our DFT code, r²SCAN single point (14 atoms, 60 k-points): 9 s on 4 vCPUs (AMD EPYC).", "Our DFT code, HSE06 single point (14 atoms, 64 k-points): 37 s on 16 vCPUs (AMD EPYC).", "Our DFT code, r²SCAN single point with band energies (14 atoms, 180 k-points, bands at 4 k-points): 11 s on 4 vCPUs (AMD EPYC).", "Our DFT code, r²SCAN DFPT Γ-point phonons, permittivity and Born charges with their ground state (14 atoms, 96 k-points, further k-points of its own for the field's response): 45 s on 16 vCPUs (AMD EPYC).", "pydefect, finite-size charge corrections, 14 runs: 2 to 5 s each on 4 vCPUs (AMD EPYC), summing to 48 s.", "Its runs, timed or not, include those on the perfect crystal, and the semilocal search for the defect's structures."]}}